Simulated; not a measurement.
{"material": "amorphous Zr₅₉Ta₃₄Ni₇", "nominal_atomic_percent": {"Ni": 7.0, "Ta": 34.0, "Zr": 59.0}, "how_its_cells_were_made": "The learned potential PET-MAD-S 1.6 cooled 6 melts of about 100 atoms (starting temperature 2300 to 2400 K) at 18 to 55 K/ps, with its pressure corrected to DFT's, to 45% of their starting temperature, and then to 300 K in a few ps. VASP, in r²SCAN at one k-point, without spin, then relaxed each glass's atoms and volume at 0 K. So fast a quench leaves more disorder than a real glass has, and the composition may really crystallise or unmix.", "cell": "Number 2 of 6. One cell's values scatter about the glass's.", "atoms_in_the_cell": {"Ni": 7, "Ta": 34, "Zr": 59}, "structure": {"method": "A learned potential's quench, relaxed in r²SCAN by VASP.", "cubic_cell_side_angstrom": 12.745, "positions_angstrom": {"Ni": [[4.64, 1.43, 1.4], [12.27, 6.06, 4.58], [4.89, 2.43, 6.65], [10.61, 8.05, 0.59], [3.61, 5.5, 10.92], [6.05, 6.15, 2.54], [2.48, 9.11, 9.37]], "Ta": [[7.78, 6.95, 11.01], [1.61, 10.11, 1.96], [2.37, 11.93, 12.71], [9.16, 8.28, 6.49], [9.4, 1.12, 8.03], [11.91, 12.12, 7.43], [4.29, 4.38, 2.64], [6.31, 11.81, 1.57], [2.52, 0.79, 10.37], [11.96, 7.38, 7.02], [7.8, 6.9, 4.37], [6.58, 9.06, 5.78], [8.7, 10.21, 4.29], [6.17, 11.51, 4.27], [7.17, 2.26, 10.53], [8.1, 12.02, 12.18], [12.69, 1.22, 9.14], [0.69, 5.99, 11.91], [4.17, 3.11, 10.32], [0.01, 0.81, 11.88], [8.88, 11.19, 6.95], [9.74, 7.05, 8.94], [2.51, 2.45, 8.02], [10.45, 12.63, 0.57], [2.56, 2.08, 0.12], [2.78, 4.98, 0.42], [11.87, 5.37, 9.08], [4.23, 9.94, 0.58], [8.29, 4.32, 12.3], [10.73, 9.68, 8.47], [6.83, 3.06, 7.92], [4.9, 0.85, 8.73], [6.26, 4.92, 10.09], [11.27, 10.08, 5.7]], "Zr": [[7.72, 4.21, 2.61], [5.47, 3.62, 0.14], [10.75, 5.39, 2.3], [0.77, 8.52, 4.32], [10.69, 0.3, 5.01], [2.26, 2.17, 2.98], [12.72, 3.49, 0.77], [5.35, 6.75, 0.18], [0.96, 11.63, 4.73], [8.6, 0.28, 3.03], [8.81, 10.02, 1.47], [4.93, 7.63, 10.11], [1.0, 9.5, 7.35], [11.3, 2.71, 7.15], [0.68, 11.11, 10.08], [1.87, 6.52, 9.14], [5.42, 10.99, 7.46], [12.31, 8.09, 10.34], [10.34, 2.31, 11.1], [6.25, 4.27, 5.2], [1.08, 3.55, 10.51], [11.89, 3.18, 4.08], [7.62, 1.7, 0.63], [3.65, 9.74, 4.75], [0.66, 4.57, 6.66], [5.83, 1.76, 3.55], [7.52, 9.15, 8.91], [12.24, 10.47, 12.7], [0.97, 1.47, 5.88], [11.41, 10.63, 2.82], [10.15, 2.63, 1.63], [6.6, 9.56, 11.97], [7.36, 12.24, 9.43], [3.16, 7.54, 2.26], [3.9, 0.34, 5.57], [5.14, 0.43, 11.8], [4.18, 4.94, 7.86], [2.28, 8.49, 12.0], [10.59, 5.71, 11.75], [7.13, 0.63, 6.21], [4.07, 10.8, 10.26], [4.19, 8.29, 7.47], [2.37, 12.07, 7.83], [8.35, 6.99, 1.17], [0.09, 7.59, 1.48], [1.36, 5.16, 3.16], [9.1, 4.22, 9.14], [0.21, 0.34, 2.06], [3.19, 3.71, 5.2], [7.08, 6.32, 7.45], [9.59, 9.31, 11.32], [2.16, 6.77, 6.02], [6.04, 8.91, 2.72], [8.88, 2.88, 5.22], [3.58, 12.13, 2.67], [9.98, 5.48, 6.1], [10.47, 12.12, 10.23], [10.46, 7.88, 3.79], [4.82, 6.76, 4.75]]}}, "density": {"method": "The volume that VASP's r²SCAN gave after the learned potential's quench.", "known_error": "Against 31 measured amorphous metals it was 3% high on average, and its root-mean-square error in a change was 9%.", "g_per_cm3": 9.58}, "resistivity": {"method": "Calculated by the Kubo–Greenwood formula, in r²SCAN without spin, by our plane-wave PAW DFT code, at 500 eV on a shifted 3×3×3 mesh. The formula's delta function is broadened to a half-width of 0.1 eV at 1/e of its height. The conductivity is averaged over the axes. The structure is VASP's relaxed one, with no thermal motion, so the temperature enters only by the Fermi function. Spin–orbit coupling, localisation beyond the cell, and a real sample's impurities, voids and surfaces are left out.", "known_error": "It narrowly missed our bar on 93 measured amorphous metals with under 40% of Mn, Fe and Co. It was about 10% low on average, and the root-mean-square error of the logarithm was 26% (32% among films), against 53% for one constant. By a split made afterwards, the 71 that are based on transition metals give 21% against 28%, with 83% of clearly different pairs in the right order, where our bar is 85%. All ten that measure over 300 µΩ cm came out at 0.4 to 0.7 of that. Only one of the 93 held nitrogen, and none was a boride or phosphide of an early transition metal.", "at_300_k_microohm_cm": 137.0, "at_other_broadenings_microohm_cm": {"0.05 eV": 137.0, "0.2 eV": 135.0, "0.4 eV": 133.0}, "notes_on_the_results": {"cautions": ["Among the checked alloys that were calculated at 100 to 200 µΩ cm, one constant did as well as this method (22%), so a small difference from another such alloy may not be real."]}}, "density_of_states": {"method": "Our sums over the same levels, in r²SCAN without spin, by our plane-wave PAW DFT code, each broadened by exp(−x²/s²) with s = 0.15 eV, and counting both spins.", "known_error": "It wasn't checked against measurements. A measured Sommerfeld coefficient is larger than the bare one, by the electrons' coupling to vibrations and spins.", "at_the_fermi_level_per_ev_and_atom": 1.1}, "run_times": ["r²SCAN ground state and Kubo–Greenwood sums in our DFT code (100 atoms): 474 s on 16 vCPUs (AMD EPYC)."]}